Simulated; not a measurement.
{"formula": "MgH4C4O6", "space_group": "I222", "property": "refractive index and optical absorption", "method": {"name": "r²SCAN by independent particles, moved to HSE06's gap, without excitons, local fields, phonons or spin–orbit coupling", "program": "dft", "known_error": "In our tests on 54 crystals with direct gaps over 1.2 eV, it missed the refractive index measured below the gap by 3% on average, while Abbe numbers were about a quarter too high, and absorption near the edge was often only half the measured."}, "notes": ["Local fields, which are strong in a molecule or a molecular ion, would lower the index most along its bonds, and can halve the birefringence, though they hardly changed a carbonate's.", "The onsets share the error of HSE06's gap. In our tests on 19 crystals other than halides to which it gave over 6 eV, HSE06 missed the measured gap, mostly an edge of absorption, by 0.65 eV on average, and was usually too narrow.", "The remaining notes are on the crystal's structure and ground state.", "Another structure of this formula may hold other molecules, as an isomer does, and then isn't a form of the same compound.", "The gap in r²SCAN is typically 20 to 30% too narrow, by our tests."], "caution": "The crystal's structure or ground state is in some doubt; see the notes after the results.", "structure": {"cell": {"a": 5.014, "b": 9.224, "c": 11.443}, "sites": [["Mg", "4i", 0, 0, 0.2143], ["H", "8k", 0.1712, 0.3632, 0.0775], ["H", "8k", 0.13, 0.3402, 0.6188], ["C", "8k", 0.0478, 0.2673, 0.0639], ["C", "8k", 0.195, 0.2774, 0.8571], ["O", "8k", 0.192, 0.1372, 0.0895], ["O", "8k", 0.1977, 0.1014, 0.3466], ["O", "8k", 0.2194, 0.3392, 0.3117]], "relaxed_in": "r²SCAN", "starting_structure": "a measured one from the Crystallography Open Database"}, "values": {"refractive_index_at_long_wavelengths": 1.61, "electronic_permittivity": 2.6, "refractive_index_at_589_nm": 1.63, "refractive_index_at_589_nm_by_polarisation": {"along a": 1.6, "along b": 1.71, "along c": 1.57}, "birefringence_at_long_wavelengths": 0.138, "birefringence_at_589_nm": 0.144, "abbe_number": 62, "onset_of_direct_absorption_at_1_per_μm_eV": 6.46, "onset_above_band_gap_eV": 0.24, "onset_of_direct_absorption_at_10_per_μm_eV": 6.53, "direct_absorption_at_589_nm_per_μm": 0, "efficiency_of_an_ideal_solar_cell_0.5_μm_thick_by_direct_absorption_percent": 0.0}, "ground_state": {"method": "r²SCAN", "program": "dft", "energy_above_hull_meV_per_atom": 146, "magnetic_order": "none"}, "notes_on_the_results": {"notes": ["Every transition is moved up by 1.29 eV, which makes the least direct gap 6.46 eV, as in HSE06. The band gap in HSE06 is 6.22 eV, and without phonons nothing is absorbed between the two.", "The transition across r²SCAN's least direct gap, at Γ, is forbidden or nearly so: its Kane energy 2|p|²/m is under 0.01 eV. The first transition at that point whose mean Kane energy is 1 eV or more lies 1.67 eV higher. But absorption is strong just above that gap, so the transition across the least direct gap doesn't describe the edge.", "The polarisations' onsets lie close together: their spread, from where one reaches 1 per μm to where all do, is 0.03 eV.", "Up to 13 eV, the mean ε₂, smoothed by 0.1 eV, has 5 peaks, of which the lowest in energy and the most prominent are 0.90 at 6.7 eV, 2.4 at 8.0 eV, 2.3 at 8.8 eV and 1.8 at 10.6 eV.", "The remaining notes are on the crystal's structure and ground state.", "Its volume ends 7% smaller than in the measured structure from which it began, which is beyond the usual error.", "Another structure of this formula, a measured one (COD 4504376) in space group C2/c, lies 9 meV per atom below the crystal."]}, "run_times": {"this_property": ["HSE06 single point with band energies (30 atoms, 24 k-points, bands at 3 k-points): 37 s on 16 vCPUs (AMD EPYC).", "r²SCAN single point with independent-particle optics, 2 runs (30 atoms, 72 k-points): 28 s (1 k-point for the optics, 48 empty bands) and 4.3 min (68 empty bands, k·p interpolation between the k-points) on 4 vCPUs (AMD EPYC).", "Together these used 29 vCPU-minutes."]}}